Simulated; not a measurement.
{"material": "amorphous Sr₀.₇Ga₀.₃O₁.₁₅ on GaN", "family": "amorphous insulators on GaN and silicon carbide", "design": {"channel": "GaN", "host": "Sr", "guest": "Ga", "share": 0.3, "nitrogen": 0}, "what": "one periodic stack of amorphous Sr₀.₇Ga₀.₃O₁.₁₅ and GaN(0001), with two interfaces", "formula": "Ga136Sr37H18N120O70", "method": "Quenched from the melt with the learned potential PET-MAD, and partly relaxed in r²SCAN with the channel's inner planes held. The barriers use this stack's line-up, HSE06 edges for the channel, and dielectric-dependent PBE0 edges for the vibrating glass. The channel is two mirrored halves, whose backs are capped with hydrogen and face each other across a gap.", "check_against_measurements": {"summary": "Barriers for holes were compared with 18 photoemission values from three groups, mostly of simple oxides on GaN. A change of insulator within one group's values was 0.63 eV off, against 1.03 eV for predicting no change, but among the metal oxides alone it was hardly better than predicting no change. Barriers for electrons failed the same check (1.6 eV off, no better than no change), and oxynitrides, the interface's own dipole and the other properties are unchecked.", "properties": {"barrier for holes": {"bar": "missed, with an error in a change of 0.63 eV, where 0.5 was allowed and predicting no change gives 1.03", "least_change_taken_as_resolved": "0.65 eV"}}, "failed": {"barrier for electrons": "an error in a change of 1.63 eV, against a bar of 0.50 and 1.60 for predicting no change"}}, "known_limit": "Against 12 measured cases on GaN and SiC, ten of this method's conduction edges were within about 0.8 eV, as often high as low. MgO's was about 3 eV too low, and that of an oxide of Al and Ti 1.5 eV too high. So a change in the barrier for electrons between insulators was no better than predicting none.", "caveats": ["By our own rule, a cell is partly crystallised if its cations' strongest Bragg peak is over half a perfect crystal's. Glassy ones have 0.15 to 0.4 of it, and some lie between.", "The hybrid's gaps of these glasses can miss those of real films by about 2 eV either way. Silica's is 9.9 eV against a measured 8.9 (Afanas'ev and Stesmans, 2000), and MgO's barriers on GaN are 2.3 eV for holes and 0.1 for electrons, against a measured 1.2 and 2.8 (Supardan and colleagues, 2019)."], "quench_ps": 13.8, "partly_crystallised": false, "strongest_bragg_peak_of_the_cations": 0.191, "barriers_ev": {"electrons": 1.712, "holes": 0.132}, "r2scan_gap_at_one_k_point_ev": 1.346, "largest_force_left_ev_angstrom": 0.275, "structure_from_learned_potential": {"lattice_angstrom": [[9.567, 5.524, 0.0], [-9.567, 5.524, 0.0], [0.0, 0.0, 50.643]], "sites_fractional": [["Ga", 0.9968, 0.5017, 0.5562], ["Ga", 0.1607, 0.8262, 0.5568], ["Ga", 0.007, 0.9978, 0.5553], ["Ga", 0.1683, 0.3367, 0.5527], ["Ga", 0.3395, 0.6709, 0.5541], ["Ga", 0.3269, 0.1702, 0.5579], ["Ga", 0.5006, 0.5016, 0.5467], ["Ga", 0.6687, 0.8425, 0.5567], ["Ga", 0.498, 0.0027, 0.5466], ["Ga", 0.6684, 0.3282, 0.5583], ["Ga", 0.8187, 0.66, 0.5569], ["Ga", 0.8354, 0.1657, 0.5461], ["N", 0.1679, 0.6652, 0.5422], ["N", 0.329, 0.003, 0.5434], ["N", 0.1676, 0.1688, 0.5411], ["N", 0.3347, 0.5031, 0.5395], ["N", 0.5048, 0.8398, 0.5402], ["N", 0.5001, 0.3309, 0.5436], ["N", 0.663, 0.6745, 0.5409], ["N", 0.8396, 0.0001, 0.5414], ["N", 0.6682, 0.1672, 0.5398], ["N", 0.8263, 0.4959, 0.5428], ["N", 0.9934, 0.8241, 0.5425], ["N", 0.9996, 0.3366, 0.541], ["Ga", 0.1665, 0.6666, 0.5036], ["Ga", 0.3293, 0.9998, 0.5029], ["Ga", 0.1666, 0.1665, 0.503], ["Ga", 0.3324, 0.5007, 0.5014], ["Ga", 0.5009, 0.832, 0.5019], ["Ga", 0.5, 0.3304, 0.5031], ["Ga", 0.669, 0.6697, 0.5023], ["Ga", 0.8344, 0.9974, 0.5023], ["Ga", 0.667, 0.1686, 0.5009], ["Ga", 0.8325, 0.4999, 0.5041], ["Ga", 0.9987, 0.8311, 0.5039], ["Ga", 0.0021, 0.3366, 0.502], ["N", 0.0, 0.5, 0.4901], ["N", 0.1667, 0.8333, 0.4901], ["N", 0.0, 0.0, 0.4901], ["N", 0.1667, 0.3333, 0.4901], ["N", 0.3333, 0.6667, 0.4901], ["N", 0.3333, 0.1667, 0.4901], ["N", 0.5, 0.5, 0.4901], ["N", 0.6667, 0.8333, 0.4901], ["N", 0.5, 0.0, 0.4901], ["N", 0.6667, 0.3333, 0.4901], ["N", 0.8333, 0.6667, 0.4901], ["N", 0.8333, 0.1667, 0.4901], ["Ga", 0.0, 0.5, 0.4515], ["Ga", 0.1667, 0.8333, 0.4515], ["Ga", 0.0, 0.0, 0.4515], ["Ga", 0.1667, 0.3333, 0.4515], ["Ga", 0.3333, 0.6667, 0.4515], ["Ga", 0.3333, 0.1667, 0.4515], ["Ga", 0.5, 0.5, 0.4515], ["Ga", 0.6667, 0.8333, 0.4515], ["Ga", 0.5, 0.0, 0.4515], ["Ga", 0.6667, 0.3333, 0.4515], ["Ga", 0.8333, 0.6667, 0.4515], ["Ga", 0.8333, 0.1667, 0.4515], ["N", 0.1667, 0.6667, 0.4388], ["N", 0.3333, 1.0, 0.4388], ["N", 0.1667, 0.1667, 0.4388], ["N", 0.3333, 0.5, 0.4388], ["N", 0.5, 0.8333, 0.4388], ["N", 0.5, 0.3333, 0.4388], ["N", 0.6667, 0.6667, 0.4388], ["N", 0.8333, 1.0, 0.4388], ["N", 0.6667, 0.1667, 0.4388], ["N", 0.8333, 0.5, 0.4388], ["N", 0.0, 0.8333, 0.4388], ["N", 1.0, 0.3333, 0.4388], ["Ga", 0.1667, 0.6667, 0.4002], ["Ga", 0.3333, 1.0, 0.4002], ["Ga", 0.1667, 0.1667, 0.4002], ["Ga", 0.3333, 0.5, 0.4002], ["Ga", 0.5, 0.8333, 0.4002], ["Ga", 0.5, 0.3333, 0.4002], ["Ga", 0.6667, 0.6667, 0.4002], ["Ga", 0.8333, 1.0, 0.4002], ["Ga", 0.6667, 0.1667, 0.4002], ["Ga", 0.8333, 0.5, 0.4002], ["Ga", 0.0, 0.8333, 0.4002], ["Ga", 1.0, 0.3333, 0.4002], ["N", 0.0, 0.5, 0.3875], ["N", 0.1667, 0.8333, 0.3875], ["N", 0.0, 0.0, 0.3875], ["N", 0.1667, 0.3333, 0.3875], ["N", 0.3333, 0.6667, 0.3875], ["N", 0.3333, 0.1667, 0.3875], ["N", 0.5, 0.5, 0.3875], ["N", 0.6667, 0.8333, 0.3875], ["N", 0.5, 0.0, 0.3875], ["N", 0.6667, 0.3333, 0.3875], ["N", 0.8333, 0.6667, 0.3875], ["N", 0.8333, 0.1667, 0.3875], ["Ga", 0.0, 0.5, 0.3489], ["Ga", 0.1667, 0.8333, 0.3489], ["Ga", 0.0, 0.0, 0.3489], ["Ga", 0.1667, 0.3333, 0.3489], ["Ga", 0.3333, 0.6667, 0.3489], ["Ga", 0.3333, 0.1667, 0.3489], ["Ga", 0.5, 0.5, 0.3489], ["Ga", 0.6667, 0.8333, 0.3489], ["Ga", 0.5, 0.0, 0.3489], ["Ga", 0.6667, 0.3333, 0.3489], ["Ga", 0.8333, 0.6667, 0.3489], ["Ga", 0.8333, 0.1667, 0.3489], ["N", 0.1667, 0.6667, 0.3363], ["N", 0.3333, 1.0, 0.3363], ["N", 0.1667, 0.1667, 0.3363], ["N", 0.3333, 0.5, 0.3363], ["N", 0.5, 0.8333, 0.3363], ["N", 0.5, 0.3333, 0.3363], ["N", 0.6667, 0.6667, 0.3363], ["N", 0.8333, 1.0, 0.3363], ["N", 0.6667, 0.1667, 0.3363], ["N", 0.8333, 0.5, 0.3363], ["N", 0.0, 0.8333, 0.3363], ["N", 1.0, 0.3333, 0.3363], ["H", 0.3333, 1.0, 0.3161], ["H", 0.1667, 0.1667, 0.3161], ["H", 0.3333, 0.5, 0.3161], ["H", 0.5, 0.8333, 0.3161], ["H", 0.6667, 0.6667, 0.3161], ["H", 0.6667, 0.1667, 0.3161], ["H", 0.8333, 0.5, 0.3161], ["H", 0.0, 0.8333, 0.3161], ["H", 1.0, 0.3333, 0.3161], ["Ga", 0.9975, 0.4975, 0.0001], ["Ga", 0.1671, 0.83, 0.0099], ["Ga", 0.9988, 0.9983, 0.9995], ["Ga", 0.1673, 0.3323, 0.9987], ["Ga", 0.332, 0.666, 0.9994], ["Ga", 0.3286, 0.163, 0.9983], ["Ga", 0.5011, 0.501, 0.9949], ["Ga", 0.6653, 0.8332, 0.0004], ["Ga", 0.4973, 0.9978, 0.0014], ["Ga", 0.663, 0.3314, 0.007], ["Ga", 0.8269, 0.6646, 0.9967], ["Ga", 0.8367, 0.1657, 0.9986], ["N", 0.1658, 0.6623, 0.0142], ["N", 0.3329, 0.001, 0.0139], ["N", 0.1662, 0.1653, 0.0124], ["N", 0.3347, 0.4993, 0.011], ["N", 0.4969, 0.8324, 0.0135], ["N", 0.4949, 0.3308, 0.0118], ["N", 0.6641, 0.6643, 0.0118], ["N", 0.8334, 0.999, 0.0129], ["N", 0.6676, 0.165, 0.0122], ["N", 0.8294, 0.5004, 0.0127], ["N", 0.9974, 0.8292, 0.0121], ["N", 0.0007, 0.3324, 0.0126], ["Ga", 0.1672, 0.6634, 0.0527], ["Ga", 0.3358, 0.0032, 0.0526], ["Ga", 0.1664, 0.1669, 0.0507], ["Ga", 0.334, 0.4995, 0.05], ["Ga", 0.4996, 0.8322, 0.0514], ["Ga", 0.4972, 0.3341, 0.0512], ["Ga", 0.6656, 0.6655, 0.0502], ["Ga", 0.8331, 0.9998, 0.051], ["Ga", 0.668, 0.1652, 0.0519], ["Ga", 0.8348, 0.5025, 0.0516], ["Ga", 0.9962, 0.8329, 0.0518], ["Ga", 0.0006, 0.3326, 0.0508], ["N", 0.0, 0.5, 0.0639], ["N", 0.1667, 0.8333, 0.0639], ["N", 0.0, 0.0, 0.0639], ["N", 0.1667, 0.3333, 0.0639], ["N", 0.3333, 0.6667, 0.0639], ["N", 0.3333, 0.1667, 0.0639], ["N", 0.5, 0.5, 0.0639], ["N", 0.6667, 0.8333, 0.0639], ["N", 0.5, 0.0, 0.0639], ["N", 0.6667, 0.3333, 0.0639], ["N", 0.8333, 0.6667, 0.0639], ["N", 0.8333, 0.1667, 0.0639], ["Ga", 0.0, 0.5, 0.1026], ["Ga", 0.1667, 0.8333, 0.1026], ["Ga", 0.0, 0.0, 0.1026], ["Ga", 0.1667, 0.3333, 0.1026], ["Ga", 0.3333, 0.6667, 0.1026], ["Ga", 0.3333, 0.1667, 0.1026], ["Ga", 0.5, 0.5, 0.1026], ["Ga", 0.6667, 0.8333, 0.1026], ["Ga", 0.5, 0.0, 0.1026], ["Ga", 0.6667, 0.3333, 0.1026], ["Ga", 0.8333, 0.6667, 0.1026], ["Ga", 0.8333, 0.1667, 0.1026], ["N", 0.1667, 0.6667, 0.1152], ["N", 0.3333, 1.0, 0.1152], ["N", 0.1667, 0.1667, 0.1152], ["N", 0.3333, 0.5, 0.1152], ["N", 0.5, 0.8333, 0.1152], ["N", 0.5, 0.3333, 0.1152], ["N", 0.6667, 0.6667, 0.1152], ["N", 0.8333, 1.0, 0.1152], ["N", 0.6667, 0.1667, 0.1152], ["N", 0.8333, 0.5, 0.1152], ["N", 0.0, 0.8333, 0.1152], ["N", 1.0, 0.3333, 0.1152], ["Ga", 0.1667, 0.6667, 0.1539], ["Ga", 0.3333, 1.0, 0.1539], ["Ga", 0.1667, 0.1667, 0.1539], ["Ga", 0.3333, 0.5, 0.1539], ["Ga", 0.5, 0.8333, 0.1539], ["Ga", 0.5, 0.3333, 0.1539], ["Ga", 0.6667, 0.6667, 0.1539], ["Ga", 0.8333, 1.0, 0.1539], ["Ga", 0.6667, 0.1667, 0.1539], ["Ga", 0.8333, 0.5, 0.1539], ["Ga", 0.0, 0.8333, 0.1539], ["Ga", 1.0, 0.3333, 0.1539], ["N", 0.0, 0.5, 0.1665], ["N", 0.1667, 0.8333, 0.1665], ["N", 0.0, 0.0, 0.1665], ["N", 0.1667, 0.3333, 0.1665], ["N", 0.3333, 0.6667, 0.1665], ["N", 0.3333, 0.1667, 0.1665], ["N", 0.5, 0.5, 0.1665], ["N", 0.6667, 0.8333, 0.1665], ["N", 0.5, 0.0, 0.1665], ["N", 0.6667, 0.3333, 0.1665], ["N", 0.8333, 0.6667, 0.1665], ["N", 0.8333, 0.1667, 0.1665], ["Ga", 0.0, 0.5, 0.2051], ["Ga", 0.1667, 0.8333, 0.2051], ["Ga", 0.0, 0.0, 0.2051], ["Ga", 0.1667, 0.3333, 0.2051], ["Ga", 0.3333, 0.6667, 0.2051], ["Ga", 0.3333, 0.1667, 0.2051], ["Ga", 0.5, 0.5, 0.2051], ["Ga", 0.6667, 0.8333, 0.2051], ["Ga", 0.5, 0.0, 0.2051], ["Ga", 0.6667, 0.3333, 0.2051], ["Ga", 0.8333, 0.6667, 0.2051], ["Ga", 0.8333, 0.1667, 0.2051], ["N", 0.1667, 0.6667, 0.2178], ["N", 0.3333, 1.0, 0.2178], ["N", 0.1667, 0.1667, 0.2178], ["N", 0.3333, 0.5, 0.2178], ["N", 0.5, 0.8333, 0.2178], ["N", 0.5, 0.3333, 0.2178], ["N", 0.6667, 0.6667, 0.2178], ["N", 0.8333, 1.0, 0.2178], ["N", 0.6667, 0.1667, 0.2178], ["N", 0.8333, 0.5, 0.2178], ["N", 0.0, 0.8333, 0.2178], ["N", 1.0, 0.3333, 0.2178], ["H", 0.3333, 1.0, 0.2379], ["H", 0.1667, 0.1667, 0.2379], ["H", 0.3333, 0.5, 0.2379], ["H", 0.5, 0.8333, 0.2379], ["H", 0.6667, 0.6667, 0.2379], ["H", 0.6667, 0.1667, 0.2379], ["H", 0.8333, 0.5, 0.2379], ["H", 0.0, 0.8333, 0.2379], ["H", 1.0, 0.3333, 0.2379], ["O", 0.5377, 0.7972, 0.7477], ["Sr", 0.7595, 0.5843, 0.7917], ["Ga", 0.3378, 0.5736, 0.8122], ["Ga", 0.1635, 0.261, 0.785], ["O", 0.1616, 0.3151, 0.9621], ["O", 0.1642, 0.8198, 0.5928], ["O", 0.4734, 0.0962, 0.8604], ["O", 0.8289, 0.5073, 0.8695], ["Sr", 0.9358, 0.6551, 0.6189], ["Ga", 0.3225, 0.0599, 0.8806], ["O", 0.8592, 0.7253, 0.834], ["O", 0.8252, 0.9629, 0.7021], ["O", 0.4479, 0.271, 0.7182], ["O", 0.1801, 0.9023, 0.8639], ["Sr", 0.3386, 0.5454, 0.7409], ["Sr", 0.1016, 0.3255, 0.8718], ["O", 0.8336, 0.6754, 0.961], ["O", 0.2049, 0.6695, 0.7468], ["Sr", 0.3095, 0.7825, 0.8913], ["O", 0.9667, 0.1605, 0.7872], ["Sr", 0.076, 0.8252, 0.947], ["O", 0.3451, 0.5144, 0.9022], ["Sr", 0.7065, 0.2657, 0.8508], ["O", 0.5322, 0.8682, 0.917], ["O", 0.5105, 0.4895, 0.9595], ["O", 0.4616, 0.9539, 0.697], ["Sr", 0.5244, 0.9356, 0.6168], ["O", 0.5457, 0.5388, 0.762], ["O", 0.5796, 0.5562, 0.8614], ["O", 0.3938, 0.6957, 0.5879], ["O", 0.2766, 0.1987, 0.8812], ["O", 0.5266, 0.7036, 0.8054], ["O", 0.7256, 0.419, 0.7488], ["Sr", 0.6352, 0.5305, 0.7172], ["O", 0.0472, 0.6589, 0.9167], ["Sr", 0.3937, 0.914, 0.7416], ["O", 0.3549, 0.0145, 0.6314], ["Sr", 0.5765, 0.8279, 0.6866], ["Sr", 0.2728, 0.8408, 0.6667], ["O", 0.0639, 0.584, 0.6535], ["Ga", 0.4873, 0.8358, 0.9512], ["O", 0.1919, 0.3772, 0.5872], ["Sr", 0.4699, 0.2923, 0.7679], ["O", 0.691, 0.8824, 0.5917], ["Sr", 0.7761, 0.2877, 0.7833], ["O", 0.3211, 0.1362, 0.9628], ["Ga", 0.6035, 0.721, 0.772], ["O", 0.8004, 0.8171, 0.7717], ["Ga", 0.7737, 0.6389, 0.8659], ["O", 0.4648, 0.5815, 0.6995], ["O", 0.9383, 0.3232, 0.8334], ["O", 0.9962, 0.5197, 0.9657], ["Ga", 0.1602, 0.6979, 0.7803], ["O", 0.2538, 0.6841, 0.8103], ["O", 0.9712, 0.57, 0.7843], ["Ga", 0.0027, 0.1502, 0.9499], ["Ga", 0.9752, 0.5278, 0.8908], ["Ga", 0.1894, 0.9752, 0.6128], ["O", 0.1741, 0.9814, 0.7199], ["Ga", 0.428, 0.5852, 0.8698], ["Sr", 0.5141, 0.2705, 0.6276], ["Sr", 0.7992, 0.4611, 0.9395], ["O", 0.466, 0.7613, 0.859], ["O", 0.6288, 0.1122, 0.7525], ["O", 0.8838, 0.3621, 0.6961], ["O", 0.3242, 0.6866, 0.9634], ["O", 0.8076, 0.7638, 0.8928], ["Ga", 0.4337, 0.0948, 0.9421], ["Sr", 0.0662, 0.9629, 0.7613], ["Sr", 0.6268, 0.2074, 0.7105], ["O", 0.6471, 0.252, 0.591], ["O", 0.7489, 0.6264, 0.5905], ["Sr", 0.017, 0.9821, 0.887], ["O", 0.8859, 0.6357, 0.6951], ["Sr", 0.6531, 0.6973, 0.9313], ["O", 0.3076, 0.1757, 0.5948], ["Sr", 0.0229, 0.5743, 0.8327], ["O", 0.2448, 0.1808, 0.8047], ["Sr", 0.894, 0.9933, 0.6225], ["O", 0.48, 0.9897, 0.9651], ["O", 0.7577, 0.4263, 0.6472], ["O", 0.1654, 0.2239, 0.6923], ["O", 0.9021, 0.3547, 0.9063], ["O", 0.6443, 0.8413, 0.9651], ["O", 0.5951, 0.2366, 0.9302], ["Sr", 0.8452, 0.2983, 0.6208], ["Sr", 0.7343, 0.1192, 0.9206], ["Sr", 0.9351, 0.184, 0.679], ["O", 0.7016, 0.055, 0.8221], ["Sr", 0.4447, 0.9158, 0.826], ["O", 0.3114, 0.4673, 0.8421], ["Ga", 0.2235, 0.2773, 0.6121], ["O", 0.3909, 0.405, 0.6289], ["O", 0.6258, 0.3405, 0.8109], ["Sr", 0.9574, 0.5384, 0.7325], ["Sr", 0.6999, 0.8357, 0.8404], ["O", 0.0525, 0.898, 0.6405], ["O", 0.0442, 0.0014, 0.5901], ["Sr", 0.0903, 0.9475, 0.8252], ["O", 0.2086, 0.2193, 0.7512], ["Ga", 0.8968, 0.1476, 0.8221], ["Sr", 0.1433, 0.4958, 0.9355], ["Sr", 0.989, 0.8921, 0.6882], ["Sr", 0.3427, 0.3197, 0.9282], ["O", 0.9853, 0.4961, 0.5917], ["Ga", 0.2553, 0.1781, 0.7169], ["O", 0.1295, 0.5597, 0.8724], ["O", 0.2465, 0.45, 0.785], ["Sr", 0.2987, 0.4424, 0.6692], ["O", 0.4185, 0.7293, 0.6454], ["O", 0.0043, 0.1532, 0.9142], ["O", 0.0758, 0.2434, 0.6344], ["O", 0.0022, 0.9953, 0.9633], ["O", 0.8534, 0.1683, 0.9628], ["O", 0.3041, 0.9885, 0.916], ["Ga", 0.8965, 0.5023, 0.6731], ["Sr", 0.5481, 0.6408, 0.6119], ["Sr", 0.4213, 0.3165, 0.8397], ["Sr", 0.2015, 0.5698, 0.616], ["Sr", 0.7722, 0.0038, 0.748], ["O", 0.9545, 0.0595, 0.8462], ["O", 0.1987, 0.881, 0.7855], ["O", 0.7434, 0.0716, 0.6425]]}, "structure_after_r2scan": {"lattice_angstrom": [[9.567, 5.524, 0.0], [-9.567, 5.524, 0.0], [0.0, 0.0, 50.643]], "sites_fractional": [["Ga", 0.9992, 0.505, 0.5559], ["Ga", 0.165, 0.8291, 0.5571], ["Ga", 0.0087, 0.996, 0.5553], ["Ga", 0.164, 0.3344, 0.554], ["Ga", 0.3418, 0.6673, 0.5532], ["Ga", 0.3281, 0.1724, 0.5577], ["Ga", 0.5017, 0.5044, 0.5486], ["Ga", 0.6686, 0.8448, 0.5574], ["Ga", 0.4986, 0.0033, 0.5475], ["Ga", 0.6715, 0.3298, 0.5584], ["Ga", 0.8202, 0.6613, 0.5566], ["Ga", 0.8349, 0.1651, 0.5475], ["N", 0.1721, 0.6681, 0.5421], ["N", 0.3305, 0.0053, 0.5432], ["N", 0.1674, 0.169, 0.5413], ["N", 0.3316, 0.4961, 0.5397], ["N", 0.5047, 0.8405, 0.5404], ["N", 0.5025, 0.3335, 0.5439], ["N", 0.6636, 0.6764, 0.5411], ["N", 0.8413, 0.0007, 0.5416], ["N", 0.6683, 0.1671, 0.54], ["N", 0.828, 0.4977, 0.5425], ["N", 0.9964, 0.8231, 0.5422], ["N", 0.9979, 0.3371, 0.5412], ["Ga", 0.1669, 0.6671, 0.5037], ["Ga", 0.3297, 0.0002, 0.5032], ["Ga", 0.1666, 0.1668, 0.5034], ["Ga", 0.3321, 0.4994, 0.5018], ["Ga", 0.5012, 0.8327, 0.5022], ["Ga", 0.5003, 0.3313, 0.5037], ["Ga", 0.6685, 0.6696, 0.5027], ["Ga", 0.8347, 0.9978, 0.5028], ["Ga", 0.6671, 0.1685, 0.5014], ["Ga", 0.8326, 0.5, 0.5042], ["Ga", 0.9991, 0.8308, 0.5039], ["Ga", 0.0017, 0.3363, 0.5024], ["N", 0.0, 0.5, 0.4901], ["N", 0.1667, 0.8333, 0.4901], ["N", 0.0, 0.0, 0.4901], ["N", 0.1667, 0.3333, 0.4901], ["N", 0.3333, 0.6667, 0.4901], ["N", 0.3333, 0.1667, 0.4901], ["N", 0.5, 0.5, 0.4901], ["N", 0.6667, 0.8333, 0.4901], ["N", 0.5, 0.0, 0.4901], ["N", 0.6667, 0.3333, 0.4901], ["N", 0.8333, 0.6667, 0.4901], ["N", 0.8333, 0.1667, 0.4901], ["Ga", 0.0, 0.5, 0.4515], ["Ga", 0.1667, 0.8333, 0.4515], ["Ga", 0.0, 0.0, 0.4515], ["Ga", 0.1667, 0.3333, 0.4515], ["Ga", 0.3333, 0.6667, 0.4515], ["Ga", 0.3333, 0.1667, 0.4515], ["Ga", 0.5, 0.5, 0.4515], ["Ga", 0.6667, 0.8333, 0.4515], ["Ga", 0.5, 0.0, 0.4515], ["Ga", 0.6667, 0.3333, 0.4515], ["Ga", 0.8333, 0.6667, 0.4515], ["Ga", 0.8333, 0.1667, 0.4515], ["N", 0.1667, 0.6667, 0.4388], ["N", 0.3333, 1.0, 0.4388], ["N", 0.1667, 0.1667, 0.4388], ["N", 0.3333, 0.5, 0.4388], ["N", 0.5, 0.8333, 0.4388], ["N", 0.5, 0.3333, 0.4388], ["N", 0.6667, 0.6667, 0.4388], ["N", 0.8333, 1.0, 0.4388], ["N", 0.6667, 0.1667, 0.4388], ["N", 0.8333, 0.5, 0.4388], ["N", 0.0, 0.8333, 0.4388], ["N", 1.0, 0.3333, 0.4388], ["Ga", 0.1667, 0.6667, 0.4002], ["Ga", 0.3333, 1.0, 0.4002], ["Ga", 0.1667, 0.1667, 0.4002], ["Ga", 0.3333, 0.5, 0.4002], ["Ga", 0.5, 0.8333, 0.4002], ["Ga", 0.5, 0.3333, 0.4002], ["Ga", 0.6667, 0.6667, 0.4002], ["Ga", 0.8333, 1.0, 0.4002], ["Ga", 0.6667, 0.1667, 0.4002], ["Ga", 0.8333, 0.5, 0.4002], ["Ga", 0.0, 0.8333, 0.4002], ["Ga", 1.0, 0.3333, 0.4002], ["N", 0.0, 0.5, 0.3875], ["N", 0.1667, 0.8333, 0.3875], ["N", 0.0, 0.0, 0.3875], ["N", 0.1667, 0.3333, 0.3875], ["N", 0.3333, 0.6667, 0.3875], ["N", 0.3333, 0.1667, 0.3875], ["N", 0.5, 0.5, 0.3875], ["N", 0.6667, 0.8333, 0.3875], ["N", 0.5, 0.0, 0.3875], ["N", 0.6667, 0.3333, 0.3875], ["N", 0.8333, 0.6667, 0.3875], ["N", 0.8333, 0.1667, 0.3875], ["Ga", 0.0, 0.5, 0.3489], ["Ga", 0.1667, 0.8333, 0.3489], ["Ga", 0.0, 0.0, 0.3489], ["Ga", 0.1667, 0.3333, 0.3489], ["Ga", 0.3333, 0.6667, 0.3489], ["Ga", 0.3333, 0.1667, 0.3489], ["Ga", 0.5, 0.5, 0.3489], ["Ga", 0.6667, 0.8333, 0.3489], ["Ga", 0.5, 0.0, 0.3489], ["Ga", 0.6667, 0.3333, 0.3489], ["Ga", 0.8333, 0.6667, 0.3489], ["Ga", 0.8333, 0.1667, 0.3489], ["N", 0.1667, 0.6667, 0.3363], ["N", 0.3333, 1.0, 0.3363], ["N", 0.1667, 0.1667, 0.3363], ["N", 0.3333, 0.5, 0.3363], ["N", 0.5, 0.8333, 0.3363], ["N", 0.5, 0.3333, 0.3363], ["N", 0.6667, 0.6667, 0.3363], ["N", 0.8333, 1.0, 0.3363], ["N", 0.6667, 0.1667, 0.3363], ["N", 0.8333, 0.5, 0.3363], ["N", 0.0, 0.8333, 0.3363], ["N", 1.0, 0.3333, 0.3363], ["H", 0.3333, 1.0, 0.3161], ["H", 0.1667, 0.1667, 0.3161], ["H", 0.3333, 0.5, 0.3161], ["H", 0.5, 0.8333, 0.3161], ["H", 0.6667, 0.6667, 0.3161], ["H", 0.6667, 0.1667, 0.3161], ["H", 0.8333, 0.5, 0.3161], ["H", 0.0, 0.8333, 0.3161], ["H", 1.0, 0.3333, 0.3161], ["Ga", 0.9953, 0.4919, 0.9996], ["Ga", 0.1661, 0.8297, 0.0076], ["Ga", 0.9991, 0.9979, 0.9992], ["Ga", 0.1684, 0.3315, 0.9993], ["Ga", 0.3325, 0.6648, 0.9997], ["Ga", 0.3287, 0.1625, 0.9982], ["Ga", 0.502, 0.5006, 0.9948], ["Ga", 0.6663, 0.8312, 0.0001], ["Ga", 0.4984, 0.9974, 0.0009], ["Ga", 0.6645, 0.3317, 0.0062], ["Ga", 0.8287, 0.6643, 0.9967], ["Ga", 0.8394, 0.1651, 0.9971], ["N", 0.1636, 0.661, 0.0131], ["N", 0.3333, 0.9993, 0.0134], ["N", 0.1667, 0.1638, 0.0126], ["N", 0.336, 0.4993, 0.0114], ["N", 0.498, 0.8322, 0.0133], ["N", 0.4958, 0.3301, 0.0117], ["N", 0.6654, 0.6631, 0.0118], ["N", 0.8331, 0.9982, 0.0125], ["N", 0.6696, 0.1649, 0.0115], ["N", 0.8312, 0.5001, 0.0127], ["N", 0.9976, 0.8295, 0.0122], ["N", 0.0005, 0.3286, 0.0129], ["Ga", 0.1667, 0.6637, 0.0519], ["Ga", 0.335, 0.0023, 0.052], ["Ga", 0.1664, 0.1666, 0.0507], ["Ga", 0.3342, 0.4994, 0.0501], ["Ga", 0.5, 0.8325, 0.0512], ["Ga", 0.4974, 0.334, 0.0509], ["Ga", 0.6658, 0.6654, 0.05], ["Ga", 0.8331, 1.0, 0.0506], ["Ga", 0.6685, 0.1653, 0.0513], ["Ga", 0.8348, 0.5024, 0.0514], ["Ga", 0.9969, 0.833, 0.0514], ["Ga", 0.0002, 0.3317, 0.0507], ["N", 0.0, 0.5, 0.0639], ["N", 0.1667, 0.8333, 0.0639], ["N", 0.0, 0.0, 0.0639], ["N", 0.1667, 0.3333, 0.0639], ["N", 0.3333, 0.6667, 0.0639], ["N", 0.3333, 0.1667, 0.0639], ["N", 0.5, 0.5, 0.0639], ["N", 0.6667, 0.8333, 0.0639], ["N", 0.5, 0.0, 0.0639], ["N", 0.6667, 0.3333, 0.0639], ["N", 0.8333, 0.6667, 0.0639], ["N", 0.8333, 0.1667, 0.0639], ["Ga", 0.0, 0.5, 0.1026], ["Ga", 0.1667, 0.8333, 0.1026], ["Ga", 0.0, 0.0, 0.1026], ["Ga", 0.1667, 0.3333, 0.1026], ["Ga", 0.3333, 0.6667, 0.1026], ["Ga", 0.3333, 0.1667, 0.1026], ["Ga", 0.5, 0.5, 0.1026], ["Ga", 0.6667, 0.8333, 0.1026], ["Ga", 0.5, 0.0, 0.1026], ["Ga", 0.6667, 0.3333, 0.1026], ["Ga", 0.8333, 0.6667, 0.1026], ["Ga", 0.8333, 0.1667, 0.1026], ["N", 0.1667, 0.6667, 0.1152], ["N", 0.3333, 1.0, 0.1152], ["N", 0.1667, 0.1667, 0.1152], ["N", 0.3333, 0.5, 0.1152], ["N", 0.5, 0.8333, 0.1152], ["N", 0.5, 0.3333, 0.1152], ["N", 0.6667, 0.6667, 0.1152], ["N", 0.8333, 1.0, 0.1152], ["N", 0.6667, 0.1667, 0.1152], ["N", 0.8333, 0.5, 0.1152], ["N", 0.0, 0.8333, 0.1152], ["N", 1.0, 0.3333, 0.1152], ["Ga", 0.1667, 0.6667, 0.1539], ["Ga", 0.3333, 1.0, 0.1539], ["Ga", 0.1667, 0.1667, 0.1539], ["Ga", 0.3333, 0.5, 0.1539], ["Ga", 0.5, 0.8333, 0.1539], ["Ga", 0.5, 0.3333, 0.1539], ["Ga", 0.6667, 0.6667, 0.1539], ["Ga", 0.8333, 1.0, 0.1539], ["Ga", 0.6667, 0.1667, 0.1539], ["Ga", 0.8333, 0.5, 0.1539], ["Ga", 0.0, 0.8333, 0.1539], ["Ga", 1.0, 0.3333, 0.1539], ["N", 0.0, 0.5, 0.1665], ["N", 0.1667, 0.8333, 0.1665], ["N", 0.0, 0.0, 0.1665], ["N", 0.1667, 0.3333, 0.1665], ["N", 0.3333, 0.6667, 0.1665], ["N", 0.3333, 0.1667, 0.1665], ["N", 0.5, 0.5, 0.1665], ["N", 0.6667, 0.8333, 0.1665], ["N", 0.5, 0.0, 0.1665], ["N", 0.6667, 0.3333, 0.1665], ["N", 0.8333, 0.6667, 0.1665], ["N", 0.8333, 0.1667, 0.1665], ["Ga", 0.0, 0.5, 0.2051], ["Ga", 0.1667, 0.8333, 0.2051], ["Ga", 0.0, 0.0, 0.2051], ["Ga", 0.1667, 0.3333, 0.2051], ["Ga", 0.3333, 0.6667, 0.2051], ["Ga", 0.3333, 0.1667, 0.2051], ["Ga", 0.5, 0.5, 0.2051], ["Ga", 0.6667, 0.8333, 0.2051], ["Ga", 0.5, 0.0, 0.2051], ["Ga", 0.6667, 0.3333, 0.2051], ["Ga", 0.8333, 0.6667, 0.2051], ["Ga", 0.8333, 0.1667, 0.2051], ["N", 0.1667, 0.6667, 0.2178], ["N", 0.3333, 1.0, 0.2178], ["N", 0.1667, 0.1667, 0.2178], ["N", 0.3333, 0.5, 0.2178], ["N", 0.5, 0.8333, 0.2178], ["N", 0.5, 0.3333, 0.2178], ["N", 0.6667, 0.6667, 0.2178], ["N", 0.8333, 1.0, 0.2178], ["N", 0.6667, 0.1667, 0.2178], ["N", 0.8333, 0.5, 0.2178], ["N", 0.0, 0.8333, 0.2178], ["N", 1.0, 0.3333, 0.2178], ["H", 0.3333, 1.0, 0.2379], ["H", 0.1667, 0.1667, 0.2379], ["H", 0.3333, 0.5, 0.2379], ["H", 0.5, 0.8333, 0.2379], ["H", 0.6667, 0.6667, 0.2379], ["H", 0.6667, 0.1667, 0.2379], ["H", 0.8333, 0.5, 0.2379], ["H", 0.0, 0.8333, 0.2379], ["H", 1.0, 0.3333, 0.2379], ["O", 0.5557, 0.7966, 0.7444], ["Sr", 0.7799, 0.5881, 0.7908], ["Ga", 0.36, 0.5808, 0.8093], ["Ga", 0.1958, 0.2607, 0.785], ["O", 0.1666, 0.3168, 0.9632], ["O", 0.1894, 0.8312, 0.5931], ["O", 0.5227, 0.1084, 0.8652], ["O", 0.8612, 0.5273, 0.867], ["Sr", 0.9411, 0.6689, 0.6184], ["Ga", 0.3572, 0.0716, 0.8793], ["O", 0.8963, 0.7562, 0.8351], ["O", 0.8407, 0.9836, 0.7041], ["O", 0.4617, 0.2723, 0.7159], ["O", 0.2302, 0.9173, 0.8589], ["Sr", 0.3369, 0.5199, 0.7371], ["Sr", 0.1394, 0.3369, 0.8684], ["O", 0.8362, 0.6667, 0.9611], ["O", 0.218, 0.6626, 0.7453], ["Sr", 0.3248, 0.7854, 0.8907], ["O", 0.9988, 0.1482, 0.7869], ["Sr", 0.0401, 0.827, 0.9366], ["O", 0.3867, 0.5307, 0.9012], ["Sr", 0.7481, 0.2784, 0.8525], ["O", 0.5357, 0.8621, 0.9174], ["O", 0.51, 0.4889, 0.9595], ["O", 0.4721, 0.9651, 0.6988], ["Sr", 0.5537, 0.9696, 0.6222], ["O", 0.5504, 0.5272, 0.7595], ["O", 0.6263, 0.5983, 0.8629], ["O", 0.4055, 0.6685, 0.5857], ["O", 0.3067, 0.2071, 0.8785], ["O", 0.5489, 0.7019, 0.8021], ["O", 0.7419, 0.4197, 0.7492], ["Sr", 0.6445, 0.5233, 0.7158], ["O", 0.0549, 0.6395, 0.9179], ["Sr", 0.4155, 0.9077, 0.7441], ["O", 0.3658, 0.0331, 0.6327], ["Sr", 0.5867, 0.8362, 0.6897], ["Sr", 0.2735, 0.8949, 0.673], ["O", 0.0707, 0.5915, 0.6525], ["Ga", 0.489, 0.8307, 0.9515], ["O", 0.1521, 0.3512, 0.5891], ["Sr", 0.4905, 0.2845, 0.7677], ["O", 0.6971, 0.9042, 0.5915], ["Sr", 0.7971, 0.2956, 0.7845], ["O", 0.3198, 0.1353, 0.9628], ["Ga", 0.6136, 0.7103, 0.7678], ["O", 0.8115, 0.8085, 0.7686], ["Ga", 0.8189, 0.6689, 0.8672], ["O", 0.4912, 0.5924, 0.6973], ["O", 0.973, 0.3359, 0.8309], ["O", 0.9759, 0.4719, 0.9651], ["Ga", 0.1756, 0.6988, 0.7785], ["O", 0.2834, 0.7, 0.8078], ["O", 0.9897, 0.5717, 0.7848], ["Ga", 0.0138, 0.1542, 0.949], ["Ga", 0.9878, 0.5197, 0.8901], ["Ga", 0.2011, 0.9853, 0.6129], ["O", 0.1746, 0.0017, 0.7095], ["Ga", 0.462, 0.6082, 0.8688], ["Sr", 0.5307, 0.2916, 0.6268], ["Sr", 0.8019, 0.4588, 0.9379], ["O", 0.4969, 0.7822, 0.8582], ["O", 0.6383, 0.1135, 0.7546], ["O", 0.89, 0.3695, 0.6947], ["O", 0.3249, 0.683, 0.9637], ["O", 0.8686, 0.7744, 0.8984], ["Ga", 0.4278, 0.0897, 0.9423], ["Sr", 0.0681, 0.9525, 0.7541], ["Sr", 0.641, 0.2088, 0.7115], ["O", 0.6632, 0.2603, 0.5913], ["O", 0.7519, 0.6304, 0.5901], ["Sr", 0.0535, 0.0061, 0.8833], ["O", 0.8974, 0.641, 0.6957], ["Sr", 0.6424, 0.6864, 0.9285], ["O", 0.3113, 0.1827, 0.5945], ["Sr", 0.057, 0.589, 0.8323], ["O", 0.2934, 0.2069, 0.8068], ["Sr", 0.9153, 0.0176, 0.6216], ["O", 0.4836, 0.9876, 0.9644], ["O", 0.7699, 0.4465, 0.6461], ["O", 0.1976, 0.2991, 0.7008], ["O", 0.8853, 0.3368, 0.9009], ["O", 0.6408, 0.8259, 0.9648], ["O", 0.5903, 0.2374, 0.9319], ["Sr", 0.8731, 0.3257, 0.6214], ["Sr", 0.7184, 0.1165, 0.9203], ["Sr", 0.9627, 0.2046, 0.681], ["O", 0.7315, 0.0677, 0.8196], ["Sr", 0.4708, 0.9349, 0.8281], ["O", 0.3491, 0.4894, 0.8409], ["Ga", 0.2385, 0.2935, 0.6128], ["O", 0.4088, 0.4243, 0.6267], ["O", 0.6539, 0.3515, 0.8118], ["Sr", 0.9698, 0.5374, 0.7319], ["Sr", 0.7237, 0.8427, 0.8346], ["O", 0.0619, 0.9064, 0.6404], ["O", 0.0458, 0.9829, 0.5895], ["Sr", 0.126, 0.9664, 0.8213], ["O", 0.2349, 0.2028, 0.7526], ["Ga", 0.9269, 0.158, 0.8204], ["Sr", 0.1525, 0.496, 0.9362], ["Sr", 0.9654, 0.8791, 0.6854], ["Sr", 0.3447, 0.317, 0.9277], ["O", 0.9984, 0.5192, 0.5911], ["Ga", 0.271, 0.1977, 0.7154], ["O", 0.1489, 0.5576, 0.8733], ["O", 0.2594, 0.4483, 0.7839], ["Sr", 0.3183, 0.4755, 0.667], ["O", 0.4467, 0.7444, 0.6446], ["O", 0.0632, 0.1788, 0.9143], ["O", 0.1071, 0.239, 0.6391], ["O", 0.0028, 0.9957, 0.9633], ["O", 0.8537, 0.1555, 0.961], ["O", 0.3085, 0.9904, 0.9144], ["Ga", 0.9065, 0.5122, 0.6725], ["Sr", 0.5682, 0.6627, 0.6141], ["Sr", 0.4659, 0.3449, 0.8403], ["Sr", 0.2259, 0.6307, 0.6152], ["Sr", 0.7848, 0.0077, 0.7503], ["O", 0.9843, 0.0746, 0.8452], ["O", 0.2043, 0.8811, 0.7799], ["O", 0.7748, 0.1007, 0.6431]]}, "definitions": "The barrier for holes is the channel's valence edge less the insulator's, and that for electrons is the insulator's conduction edge less the channel's. By our own rule, the glass's valence edge passes over one filled level for every 20 anions, which in oxides usually puts it 0.2 to 0.7 eV under the highest, and with nitrogen can put it further. Its conduction edge passes over up to as many empty levels that are spread over fewer than ten atoms.", "run_times": ["r²SCAN and HSE06 on the channel's crystal (4 atoms): 11 s on 16 vCPUs (Intel Xeon).", "melt, quench and vibrations of the glass with PET-MAD, 6 runs (101 atoms): 929 to 975 s each on 4 vCPUs (Intel Xeon).", "r²SCAN relaxation of the glass in the DFT code, 6 runs (101 atoms): 271 to 948 s each on 16 vCPUs (Intel Xeon).", "levels of the glass in the DFT code, once with HSE06 and twice with dielectric-dependent PBE0, 6 runs (101 atoms): 390 to 1,043 s each on 16 vCPUs (Intel Xeon).", "melt and quench of the insulator on the channel with PET-MAD, 10 runs (291 atoms): 673 to 2,054 s each on 16 vCPUs (AMD EPYC, Intel Xeon).", "r²SCAN relaxation of the stack in the DFT code, 10 runs (381 atoms): 412 to 1,429 s each on 16 vCPUs (AMD EPYC, Intel Xeon)."]}